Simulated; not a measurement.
{"formula": "C20H12FeN8Pd", "space_group": "P-1", "property": "Bader charges", "method": {"name": "r²SCAN+rVV10, with Bader's analysis of the density", "program": "our DFT code", "known_error": "In our tests on over 100 crystals, our DFT code's and VASP's mean charges of an element differed by 0.01 e in the median, and by about 0.3 e at most, in perchlorates, where our DFT code's match a calculation with all the electrons."}, "notes": ["Sites are numbered by element in the order of the structure's list, and are given only where an element's atoms differ by 0.05 e or more.", "A Bader charge is not an oxidation state: in a salt it's usually smaller, and in an alloy it also counts how the atoms share the space.", "Our own script averages the atoms' charges, and gives any maximum of the density on a bond between two like atoms of a non-metal or metalloid to those atoms.", "The remaining notes are on the crystal's structure and ground state.", "The gap in r²SCAN+rVV10 is typically 20 to 30% too narrow, by our tests."], "values": {"mean_charges_e": {"Fe": 1.42, "Pd": 0.64, "C": 0.28, "N": -1.08, "H": 0.09}, "charges_of_unlike_sites_e": {"C1": -0.01, "C2": -0.02, "C3": -0.03, "C4": -0.01, "C5": 0.57, "C6": 0.62, "C7": -0.03, "C8": -0.04, "C9": 0.86, "C10": 0.85, "N1": -0.77, "N2": -1.41, "N3": -0.73, "N4": -1.41, "H1": 0.1, "H2": 0.07, "H3": 0.12, "H4": 0.07, "H5": 0.06, "H6": 0.09}, "mean_basin_volumes_Å3": {"Fe": 7.5, "Pd": 20.0, "C": 10.8, "N": 14.8, "H": 6.6}}, "structure": {"cell": {"a": 7.04, "b": 7.081, "c": 9.925, "alpha": 72.32, "beta": 74.01, "gamma": 89.84}, "sites": [["Fe", "1a", 0, 0, 0], ["Pd", "1e", 0.5, 0.5, 0], ["C", "2i", 0.0746, 0.6148, 0.7114], ["C", "2i", 0.0611, 0.2381, 0.4896], ["C", "2i", 0.086, 0.3198, 0.3375], ["C", "2i", 0.1284, 0.7802, 0.4085], ["C", "2i", 0.1398, 0.8604, 0.258], ["C", "2i", 0.2171, 0.172, 0.5513], ["C", "2i", 0.2635, 0.6322, 0.6097], ["C", "2i", 0.2926, 0.7155, 0.4601], ["C", "2i", 0.3072, 0.7011, 0.9725], ["C", "2i", 0.3213, 0.3073, 0.9737], ["N", "2i", 0.0172, 0.0917, 0.7893], ["N", "2i", 0.1892, 0.8155, 0.9712], ["N", "2i", 0.1995, 0.1064, 0.6927], ["N", "2i", 0.2049, 0.1936, 0.9716], ["H", "2i", 0.0568, 0.5495, 0.8285], ["H", "2i", 0.232, 0.3323, 0.2598], ["H", "2i", 0.2808, 0.8824, 0.1738], ["H", "2i", 0.3655, 0.1752, 0.4794], ["H", "2i", 0.3865, 0.5778, 0.6524], ["H", "2i", 0.4381, 0.7327, 0.3809]], "relaxed_in": "r²SCAN+rVV10", "starting_structure": "a measured one from the Crystallography Open Database"}, "ground_state": {"method": "r²SCAN+rVV10", "program": "our DFT code", "energy_above_hull_meV_per_atom": 264, "magnetic_order": "none"}, "notes_on_the_results": {"notes": ["The basins leave out 2% of the cell, where the density is under 0.001 electrons per bohr³."]}, "run_times": {"this_property": ["Our DFT code, r²SCAN+rVV10 single point with Bader charges (42 atoms, 120 k-points): 38 s on 16 vCPUs (AMD EPYC)."]}}